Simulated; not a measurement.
{"formula": "RbAgPbCl4", "space_group": "P2_1/m", "property": "orbital make-up of the electronic states", "method": {"name": "r²SCAN+rVV10, with Löwdin's projections of the states", "program": "our DFT code", "known_error": "In our tests on 61 crystals, our DFT code and VASP agreed within 0.05 eV on a centre and 1 point on a share nine times in ten, but another choice of orbitals often changes a share by 10 to 60% of itself, and typically moves a centre by 0.1 eV, or by 0.3 for an early metal's d and 0.7 for a metal's p."}, "notes": ["Our DFT code projects the states on free atoms' orbitals, made orthogonal by Löwdin's method, and our own script averages over energy, so counts and shares are approximate.", "A shell's centre is the mean energy of the middle 80% of its filled states, over all its element's atoms, and its marks are the means around their 10% and 90% points. Its count includes its share of the bonds, so a formally empty shell has one too.", "Energies are from the valence-band top, and states are counted down to −12 eV, or −17 for Rb 4p, Pb 6s, Pb 6p and Cl 3p. A shell may have gaps between its marks, so its centre is a mean and needn't be a level. Weight in a distant band can pull a mark far out, and the centre too.", "The shares of the highest filled and the lowest empty state are means over any states that are degenerate with them. Those within 0.3 eV can differ, since a flatter band nearby can outweigh that state.", "The rest of the states lies in shells that aren't named, such as most elements' outer s, or in no orbital, as between the atoms. Most metals' empty p shells aren't projected on, so their neighbours' counts and shares take in part of that weight.", "These states are calculated without spin–orbit coupling, which would split Pb 6p and Rb 4p.", "The remaining notes are on the crystal's structure and ground state.", "r²SCAN+rVV10 puts Cu's and Ag's filled d levels too high, so such a compound's gap is typically 1 to 2 eV too narrow, and can close.", "With spin–orbit coupling a gap in r²SCAN+rVV10 is usually too narrow, so it needn't be nearer the real one than the gap without."], "caution": "The crystal's structure or ground state is in some doubt; see the notes after the results.", "structure": {"cell": {"a": 6.601, "b": 6.821, "c": 9.383, "beta": 111.31}, "sites": [["Rb", "2e", 0.2308, 0.25, 0.0407], ["Ag", "2e", 0.7064, 0.25, 0.6748], ["Pb", "2e", 0.2135, 0.25, 0.5397], ["Cl", "2e", 0.541, 0.25, 0.3915], ["Cl", "2e", 0.6352, 0.25, 0.9104], ["Cl", "4f", 0.0289, 0.5066, 0.7081]], "relaxed_in": "r²SCAN+rVV10", "starting_structure": "a calculated one from the Alexandria database"}, "values": {"filled_shells": {"Rb 4p": {"electrons_per_atom": 6.0, "centre_eV": -9.42, "lower_mark_eV": -9.5, "upper_mark_eV": -9.4}, "Ag 4d": {"electrons_per_atom": 9.8, "centre_eV": -2.07, "lower_mark_eV": -3.5, "upper_mark_eV": -0.4}, "Pb 6s": {"electrons_per_atom": 2.0, "centre_eV": -6.46, "lower_mark_eV": -7.8, "upper_mark_eV": -1.0}, "Pb 6p": {"electrons_per_atom": 1.3, "centre_eV": null, "lower_mark_eV": null, "upper_mark_eV": -1.7}, "Cl 3p": {"electrons_per_atom": 5.6, "centre_eV": -2.05, "lower_mark_eV": -3.6, "upper_mark_eV": -0.5}}, "shares_within_0.3_eV_of_the_valence_band_top_percent": {"Cl 3p": 55, "Ag 4d": 37, "Pb 6s": 3, "Pb 6p": 1, "the rest": 4}, "shares_within_0.3_eV_of_the_conduction_band_bottom_percent": {"Pb 6p": 58, "Cl 3p": 19, "Ag 4d": 3, "Pb 6s": 1, "the rest": 19}, "shares_of_the_highest_filled_state_percent": {"Cl 3p": 56, "Ag 4d": 37, "Pb 6s": 3, "Pb 6p": 1, "the rest": 3}, "shares_of_the_lowest_empty_state_percent": {"Pb 6p": 60, "Cl 3p": 17, "Ag 4d": 3, "Pb 6s": 1, "the rest": 19}}, "ground_state": {"method": "r²SCAN+rVV10", "program": "our DFT code", "energy_above_hull_meV_per_atom": 67, "magnetic_order": "none"}, "notes_on_the_results": {"notes": ["Part of Pb 6p lies far down, among the s bands, which pull its lower mark down to −14.5 eV, and can pull its centre too, which comes out at −4.35 eV, so neither is given as a value.", "The highest energy at which Rb 4p holds most of the states is −9.31 eV, and the next band begins 1.75 eV above that.", "The remaining notes are on the crystal's structure and ground state.", "The crystal's relaxation moved far from the starting structure.", "Started from a learned potential's guess instead, DFT relaxes the crystal into another form, with space group P2_1/m and 27.91 Å³ per atom, which is 13 meV per atom lower, and which the energy above the hull doesn't count."]}, "run_times": {"this_property": ["Our DFT code, r²SCAN+rVV10 single point with density of states (14 atoms, 48 k-points, 504-point k-mesh for the density of states): 75 s on 16 vCPUs (Intel Xeon)."]}}